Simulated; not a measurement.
{"formula": "AgV3O8", "space_group": "P2_1/m", "property": "surface energy and band edges", "of": {"face": "(0 0 1)", "terminations": ["half a plane of Ag, with O at 0.44 Å beneath it as cut", "half a plane of Ag, with O at 0.10 Å beneath it as cut"]}, "method": {"name": "r²SCAN on a slab", "program": "dft"}, "notes": ["The cut leaves half of one plane on each side, and a face that ends in a whole plane can have very different values.", "The cut breaks 11.6 Ag–O (2.34 to 2.40 Å) and 3.9 V–O (2.02 Å) bonds per nm², for the two new faces together.", "The slab's two sides differ, so its energy and stress are their means, and any pair of numbers is in the order of the terminations.", "The slab is bare and stoichiometric. A learned potential (PET-OMat) chose its cut.", "The remaining notes are on the crystal's structure and ground state.", "r²SCAN puts Cu's and Ag's filled d levels too high, so such a compound's gap is typically 0.8 to 1.5 eV too narrow, and can close."], "caution": "Some of these results are doubtful; see the notes after them.", "structure": {"cell": {"a": 7.245, "b": 3.559, "c": 12.131, "beta": 107.24}, "sites": [["Ag", "2e", 0.1879, 0.25, 0.184], ["V", "2e", 0.6839, 0.25, 0.042], ["V", "2e", 0.7395, 0.25, 0.3078], ["V", "2e", 0.8819, 0.25, 0.5766], ["O", "2e", 0.0456, 0.25, 0.4293], ["O", "2e", 0.1772, 0.25, 0.6742], ["O", "2e", 0.3983, 0.25, 0.9592], ["O", "2e", 0.524, 0.25, 0.2218], ["O", "2e", 0.6914, 0.25, 0.4484], ["O", "2e", 0.7823, 0.25, 0.6794], ["O", "2e", 0.8024, 0.25, 0.9473], ["O", "2e", 0.855, 0.25, 0.1752]], "relaxed_in": "r²SCAN", "starting_structure": "a calculated one from the Materials Project", "slab": {"atoms": 96, "thickness_A": 23.2, "surface_cell": {"a": 7.12, "b": 7.25, "gamma": 90.0}}}, "values": {"mean_surface_energy_J_per_m2": null, "ionisation_energy_eV": null, "electron_affinity_eV": null}, "ground_state": {"method": "r²SCAN", "program": "dft", "energy_above_hull_meV_per_atom": 0, "magnetic_order": "none"}, "notes_on_the_results": {"notes": ["As cut, the slab seems to have an electric field inside, from a polar cut or from charge that passes between its sides, and it wasn't relaxed. Another termination of this face needn't have one. Such a field tilts a slab's levels, and makes its energy depend on its thickness. So its figures are unreliable, and none is given as a value."], "on_the_method": {"known_error": "None applies, since it gives no value."}}, "run_times": {"this_property": ["The learned potential PET-OMat, first guess at the structure, which DFT may not use (24 atoms): 10 s on 4 vCPUs (Intel Xeon).", "The learned potential PET-OMat, screening and relaxations of candidate slabs, 4 runs: from 2.0 min (at most 128 atoms, 1 face) to 12 min (at most 128 atoms, 15 faces) on 16 vCPUs, summing to 24 min.", "r²SCAN relaxation in a fixed cell, 9 runs (cell with vacuum): from 20 s (48 atoms, 14 k-points, 6 steps) to 2.1 min (48 atoms, 28 k-points, 8 steps) on 16 vCPUs, summing to 8.2 min.", "r²SCAN single point, 19 runs: from 8 s (24 atoms, 96 k-points) to 4.6 min (96 atoms, 64 k-points, cell with vacuum) on 16 vCPUs, summing to 19 min.", "r²SCAN single point, 2 runs (24 atoms, cell with vacuum): 39 s (15 k-points) and 79 s (32 k-points) on 4 vCPUs (Intel Xeon).", "r²SCAN single point with band energies, 4 runs (cell with vacuum): from 40 s (48 atoms, 32 k-points, bands at 28 k-points) to 2.5 min (72 atoms, 24 k-points, bands at 23 k-points) on 16 vCPUs, summing to 4.8 min.", "r²SCAN single point with band energies, 2 runs (24 atoms, bands at 1 k-point): 36 s (60 k-points) and 37 s (70 k-points) on 4 vCPUs (Intel Xeon).", "HSE06 single point with band energies (24 atoms, 70 k-points, bands at 6 k-points): 39 s on 16 vCPUs (AMD EPYC).", "HSE06 single point, 4 runs (cell with vacuum): from 46 s (24 atoms, 15 k-points) to 2.6 min (48 atoms, 10 k-points) on 16 vCPUs, summing to 6.9 min.", "Together these used 17 vCPU-hours.", "These runs were for 6 cuts of its faces together."]}}